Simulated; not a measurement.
{"formula": "NaNbO3", "space_group": "Pbcm", "property": "relaxed structure and ground state", "method": {"name": "r²SCANh", "program": "dft", "in_general": "The crystal is relaxed with density functional theory in a plane-wave PAW code, using r²SCANh, a hybrid of r²SCAN with a tenth of exact exchange, with spin. DFT starts from a learned potential's guess (PET-MAD or PET-OMat) where that lies near the starting structure, and from the starting structure too where the guess goes far. A few collinear magnetic orders are tried wherever a moment survives, and the relaxation keeps the starting symmetry unless such an order lowers it. All this is at 0 K, for perfectly ordered crystals, without zero-point energy, spin–orbit coupling, a Hubbard U or long-range dispersion forces. Here r²SCAN relaxes each crystal first and searches its magnetic orders. r²SCANh then relaxes it again on a coarser k-mesh, and its energy is corrected to the usual mesh by the change that r²SCAN shows between the two. That leaves an error of about 2 meV per atom in an insulator, and up to 20 in a metal. Where both functionals give a crystal no moments and a gap of over 0.15 eV, and r²SCAN shows that the coarser mesh displaces its structure, that is corrected in the same way."}, "values": {"volume_Å3_per_atom": 11.77, "density_g_per_cm3": 4.63, "formation_energy_eV_per_atom": -2.75, "band_gap_eV": 3.74, "least_direct_gap_eV": 3.74, "magnetic_order": "none"}, "structure": {"cell": {"a": 5.488, "b": 5.565, "c": 15.409}, "sites": [["Na", "4c", 0.2584, 0.25, 0], ["Na", "4d", 0.2598, 0.2035, 0.25], ["Nb", "8e", 0.2437, 0.7238, 0.1252], ["O", "4c", 0.6834, 0.25, 0], ["O", "4d", 0.1821, 0.7752, 0.25], ["O", "8e", 0.0408, 0.045, 0.1081], ["O", "8e", 0.458, 0.0331, 0.6426]], "relaxed_in": "r²SCANh", "starting_structure": "a measured one from the Crystallography Open Database", "before_relaxation": {"space_group": "Pbcm", "cell": {"a": 5.501, "b": 5.562, "c": 15.537}, "sites": [["Na", "4c", 0.229, 0.25, 0], ["Na", "4d", 0.229, 0.217, 0.25], ["Nb", "8e", 0.2531, 0.7344, 0.1251], ["O", "4c", 0.678, 0.25, 0], ["O", "4d", 0.213, 0.778, 0.25], ["O", "8e", 0.035, 0.022, 0.113], ["O", "8e", 0.477, 0.051, 0.651]]}}, "measured": ["Measured at an unlisted temperature: a = 5.501 Å, b = 5.562 Å and c = 15.537 Å (Mishchuk et al., Inorganic Materials, 2004; COD 9014348). The relaxed volume is 1.0% smaller. In the measured cell, the relaxed fractional coordinates put every atom within 0.20 Å of its measured place."], "notes_on_the_results": {"notes": ["Relaxed NaNbO₃: space group Pbcm, 40 atoms in the primitive cell, 11.77 Å³ per atom, 4.63 g/cm³", "Neighbours: Na1 has 9 O (3 at 2.33 to 2.35 and 6 at 2.74 to 2.86 Å) [3 more O at 3.12 to 3.16 Å]. Na2 has 8 O at 2.42 to 2.65 Å [1 more O at 3.09 Å]. Nb has 6 O at 1.87 to 2.14 Å [NbO₆ octahedron, uneven bonds, angles 83 to 98°]. O1 has 2 Nb at 1.98 Å (157° apart) and 3 Na (1 at 2.33 and 2 at 2.80 Å). O2 has 2 Nb at 1.97 Å (154° apart) and 2 Na at 2.42 and 2.46 Å. O3 has 2 Nb at 1.87 and 2.12 Å (150° apart) and 3 Na (1 at 2.35, 1 at 2.65 and 1 at 2.86 Å). O4 has 2 Nb at 1.87 and 2.14 Å (161° apart) and 3 Na (1 at 2.46, 1 at 2.62 and 1 at 2.74 Å). The shortest Na–Nb distance is 3.27 Å, Na–Na 3.83 Å and Nb–Nb 3.85 Å.", "DFT ends in this structure both from the starting structure and from a learned potential's guess. Those two relaxations were in r²SCAN, from whose result r²SCANh went on.", "Formation energy: −2.750 eV per atom, from bcc Na (space group Im-3m), bcc Nb (space group Im-3m) and O₂ molecules.", "Magnetism: no moments.", "r²SCAN had relaxed the crystal to 11.86 Å³ per atom.", "Band gap (r²SCANh): 3.74 eV, direct, at Γ. The valence bands are as high at the zone-boundary point k = (0.5, 0.5, 0), to within 0.01 eV. On this structure r²SCAN's gap is 2.94 eV, and direct. Here k is in the reciprocal axes of the conventional cell."]}, "run_times": {"this_calculation": ["The learned potential PET-MAD, first guess at the structure, which DFT may not use (40 atoms): 10 s on 4 vCPUs (AMD EPYC).", "r²SCAN single point, 3 runs (40 atoms): from 14 s (12 k-points) to 20 s (18 k-points, spin-polarised) on 4 vCPUs (AMD EPYC), summing to 54 s.", "r²SCAN single point, 2 runs (40 atoms, 100 k-points): 10 to 12 s each on 16 vCPUs (AMD EPYC).", "r²SCAN relaxation, 2 runs (40 atoms): 8 s (18 k-points, 5 steps) and 9 s (12 k-points, 8 steps) on 16 vCPUs (AMD EPYC).", "r²SCANh relaxation (40 atoms, 12 k-points, 6 steps): 2.0 min on 16 vCPUs (Intel Xeon).", "r²SCAN single point with band energies, 2 runs (40 atoms, 18 k-points): 13 s (bands at 48 k-points) and 13 s (bands at 37 k-points) on 16 vCPUs (AMD EPYC).", "r²SCANh single point with band energies (40 atoms, 18 k-points, bands at 4 k-points): 69 s on 16 vCPUs (Intel Xeon).", "Together these used 72 vCPU-minutes."]}}